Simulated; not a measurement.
{"formula": "TaNbW", "space_group": "Cmcm", "property": "electric field gradients and quadrupole couplings", "method": {"name": "r²SCAN", "program": "dft", "known_error": "In our tests on 74 crystals, 83 quadrupole couplings of various elements lay typically 10% from the measured ones, and within 25% four times in five, though small ones can be far off."}, "notes": ["The gradients are for atoms at rest. Vzz is the tensor's principal value of largest size. A coupling is the size of eQVzz/h, for the isotope's tabulated quadrupole moment Q (Stone, IAEA, INDC(NDS)-0833, 2021).", "Spin–orbit coupling is left out, which can move the gradients at and beside Ta and W. In our tests it moved some heavy elements' by next to nothing, and Bi's in Bi₂Se₃ by over half.", "We haven't compared a gradient at W with measurement, so the known error doesn't cover it."], "caution": "Some of these results are doubtful; see the notes after them.", "values": {"sites": {"Ta": {"Vzz_1e21_V_per_m2": 2.02, "asymmetry": 0.13, "isotope": "181Ta", "quadrupole_coupling_size_MHz": 155, "highest_NQR_line_MHz": 33.2}, "Nb": {"Vzz_1e21_V_per_m2": -0.64, "asymmetry": 0.47, "Vzz_axis": "along a", "isotope": "93Nb", "quadrupole_coupling_size_MHz": 4.96, "highest_NQR_line_MHz": 0.813}, "W": {"Vzz_1e21_V_per_m2": 1.02, "asymmetry": 0.04}}}, "structure": {"cell": {"a": 4.587, "b": 9.82, "c": 4.59}, "sites": [["Ta", "4c", 0, 0.0887, 0.25], ["Nb", "4c", 0, 0.4108, 0.25], ["W", "4c", 0, 0.7507, 0.25]], "relaxed_in": "r²SCAN", "starting_structure": "a calculated one from the Alexandria database"}, "ground_state": {"method": "r²SCAN", "program": "dft", "energy_above_hull_meV_per_atom": 22, "magnetic_order": "none"}, "notes_on_the_results": {"notes": ["At Nb, a coarser mesh of k-points changes the gradient by 12%.", "By Löwdin's projections, Nb's d orbitals hold 4.37 electrons, and dxy + dx²−y² − (dxz + dyz)/2 − dz² is −0.01, with z along the axis of Vzz. These counts move charge from anions to cations, so they compare only between sites with like neighbours, and to about 0.03 electron. A positive imbalance makes Vzz more positive, but uneven p orbitals, which aren't counted, often outweigh it.", "At Ta and W, a coarser mesh of k-points may change the gradient by up to a quarter, or by 0.04 × 10²¹ V/m² where it is small."]}, "run_times": {"this_property": ["r²SCAN single point with electric field gradients (6 atoms, 3,888 k-points): 16 s on 16 vCPUs (Intel Xeon).", "r²SCAN single point with electric field gradients (6 atoms, 1,890 k-points): 51 s on 4 vCPUs (Intel Xeon).", "r²SCAN single point (6 atoms, 900 k-points): 39 s on 4 vCPUs (Intel Xeon).", "Together these used 10 vCPU-minutes."]}}